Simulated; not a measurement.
{"formula": "RuZn8", "space_group": "I4/mmm", "property": "Bader charges", "method": {"name": "r²SCAN, with Bader's analysis of the density", "program": "our DFT code", "known_error": "In our tests on over 100 crystals, our DFT code's and VASP's mean charges of an element differed by 0.01 e in the median, and by about 0.3 e at most, in perchlorates, where our DFT code's match a calculation with all the electrons."}, "notes": ["Sites are numbered by element in the order of the structure's list, and are given only where an element's atoms differ by 0.05 e or more.", "A Bader charge is not an oxidation state: in a salt it's usually smaller, and in an alloy it also counts how the atoms share the space.", "Our own script averages the atoms' charges, and gives any maximum of the density on a bond between two like atoms of a non-metal or metalloid to those atoms.", "Electrons between the atoms, as in an electride, count as an atom's unless the density has a maximum there."], "caution": "The crystal's structure or ground state is in some doubt; see the notes after the results.", "values": {"mean_charges_e": {"Ru": -0.58, "Zn": 0.07}, "charges_of_unlike_sites_e": {"Zn1": 0.15, "Zn2": 0.0}, "mean_basin_volumes_Å3": {"Ru": 17.7, "Zn": 13.3}}, "structure": {"cell": {"a": 8.309, "c": 3.592}, "sites": [["Ru", "2a", 0, 0, 0], ["Zn", "8h", 0.3343, 0.3343, 0], ["Zn", "8i", 0.3322, 0, 0]], "relaxed_in": "r²SCAN", "starting_structure": "a calculated one from the Alexandria database"}, "ground_state": {"method": "r²SCAN", "program": "our DFT code", "energy_above_hull_meV_per_atom": 98, "magnetic_order": "antiferromagnetic", "kind_of_order_is_decided_in_this_method": false}, "notes_on_the_results": {"notes": ["The remaining notes are on the crystal's structure and ground state.", "The magnetic order is undecided, since the lowest states are too close to rank with confidence. DFT often gives a metal weak moments that the real one lacks, so this one's may not be real.", "The ground state leaves out spin–orbit coupling, which is strong on Ru, and can change or remove the moments, and with them the order and any gap."]}, "run_times": {"this_property": ["Our DFT code, r²SCAN single point with Bader charges (18 atoms, 540 k-points, spin-polarised): 98 s on 16 vCPUs (Intel Xeon)."]}}